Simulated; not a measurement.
{"formula": "Ag2FeSn3Se8", "space_group": "R-3m", "property": "Bader charges", "method": {"name": "r²SCAN, with Bader's analysis of the density", "program": "our DFT code", "known_error": "In our tests on over 100 crystals, our DFT code's and VASP's mean charges of an element differed by 0.01 e in the median, and by about 0.3 e at most, in perchlorates, where our DFT code's match a calculation with all the electrons."}, "notes": ["A Bader charge is not an oxidation state: in a salt it's usually smaller, and in an alloy it also counts how the atoms share the space.", "Our own script averages the atoms' charges, and gives any maximum of the density on a bond between two like atoms of a non-metal or metalloid to those atoms.", "Electrons between the atoms, as in an electride, count as an atom's unless the density has a maximum there.", "The values leave out spin–orbit coupling.", "The remaining notes are on the crystal's structure and ground state.", "Without a U, r²SCAN can turn an insulating sulfide or selenide with moments into a metal, as r²SCAN did GaV₄S₈ in our tests, though most such metals had no gap in HSE06 either.", "r²SCAN can give a metal moments that are too large, or that the real one lacks, and can choose the wrong order."], "caution": "The crystal's structure or ground state is in some doubt; see the notes after the results.", "structure": {"cell": {"a": 7.974, "c": 19.186}, "sites": [["Ag", "6c", 0, 0, 0.3896], ["Fe", "3a", 0, 0, 0], ["Sn", "9d", 0.5, 0, 0.5], ["Se", "6c", 0, 0, 0.2475], ["Se", "18h", 0.1503, 0.8497, 0.0832]], "relaxed_in": "r²SCAN", "starting_structure": "a calculated one, made by putting other elements into a structure from the Materials Project or the Crystallography Open Database and relaxing it with the learned potential PET-OMat"}, "values": {"mean_charges_e": {"Ag": 0.35, "Fe": 1.07, "Sn": 1.34, "Se": -0.72}, "mean_basin_volumes_Å3": {"Ag": 23.8, "Fe": 12.0, "Sn": 17.7, "Se": 29.9}}, "ground_state": {"method": "r²SCAN", "program": "our DFT code", "energy_above_hull_meV_per_atom": 12, "magnetic_order": "antiferromagnetic"}, "notes_on_the_results": {"notes": ["The remaining notes are on the crystal's structure and ground state.", "In its magnetic order, a distortion shifts atoms by up to 0.02 Å, which is averaged out in the structure that is given."]}, "run_times": {"this_property": ["Our DFT code, r²SCAN single point with Bader charges (28 atoms, 147 k-points, spin-polarised): 2.3 min on 16 vCPUs (Intel Xeon)."]}}